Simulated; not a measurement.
{"formula": "Ca3(BO3)2", "space_group": "R-3c", "property": "point defect", "of": {"defect": "interstitial H"}, "method": {"name": "r²SCAN supercell at one k-point, searched from several starting structures in PBEsol, corrected for its size, and set against HSE06's band edges", "program": "VASP 6.6.1, with our DFT code for the band edges and the permittivity, and pydefect 0.10.1 for the correction", "known_error": "Hydrogen's levels were 0.07 eV from measured ones on average in eight semiconductors, though in wide gaps it came out deep where a shallow state is also seen; formation energies were 0.5 eV off for Schottky and Frenkel pairs, nearly all in halides, and a like calculation of neutral oxygen vacancies was 0.8 eV off."}, "notes": ["Charges from +1 to −1 were calculated, in a supercell of 88 atoms whose images lie 10.7 Å apart. There, at one mean-value k-point, away from Γ, VASP relaxed ten defect structures with PBEsol, and then, with r²SCAN, the best at each charge that the defect held. A relaxation stops, often at its first step in the second functional, once it is predicted to gain under 4 meV more in the first or 8 meV in the second, and that gain is counted. One that runs out of steps may have up to 50 meV left. The size correction (after Kumagai and Oba) uses a static permittivity of 9.1 to 12.4 by axis.", "Only its likeliest places were calculated, so a lower one may have been missed. Only the nearest neighbours are listed, so longer bonds may be left out. HSE06 often makes so wide a gap too narrow, by a few tenths of an eV or, in the widest, by over 2 eV, so levels may lie further from one edge or both than is given, and one just inside the true gap may be missed. The edges' error also passes into the formation energies of charged states, and of those with a shallow or localised carrier.", "The remaining notes are on the crystal's structure and ground state.", "The gap in r²SCAN is typically 20 to 30% too narrow, by our tests."], "caution": "The crystal's structure or ground state is in some doubt; see the notes after the results.", "values": {"host_band_gap_eV": 6.75, "stable_charges": [1, -1], "transition_levels": [{"charges": "+1/-1", "above_valence_band_eV": 3.61, "below_conduction_band_eV": 3.15}], "formation_energy_with_fermi_level_at_valence_band_top_eV": {"+1": -1.36, "-1": 5.85}, "formation_energy_with_fermi_level_in_mid_gap_eV": 2.01, "growth_for_these_energies": {"favours_the_defect": "most", "chemical_potentials_from_elements_at_0_K_eV": {"H": -0.71}, "in_equilibrium_with": ["H₂ gas at 1000 K and 1 bar"]}}, "structure": {"cell": {"a": 8.624, "c": 11.773}, "sites": [["Ca", "18e", 0.3586, 0, 0.25], ["B", "12c", 0, 0, 0.1174], ["O", "36f", 0.0129, 0.1663, 0.385]], "relaxed_in": "r²SCAN", "starting_structure": "a measured one from the Crystallography Open Database"}, "ground_state": {"method": "r²SCAN", "program": "our DFT code", "energy_above_hull_meV_per_atom": 0, "magnetic_order": "none"}, "notes_on_the_results": {"notes": ["Aligned by the mean electrostatic potential, HSE06's valence-band top lies 0.81 eV below r²SCAN's, and its conduction-band bottom 0.28 eV above r²SCAN's, whose gap is 5.66 eV with the supercell's settings. Unless it is said below, a deep level stays put while those edges move, so its depth changes by that edge's shift.", "The level (+1/−1) takes more than one electron at once (negative U), and there the charge 0 lies 1.17 eV higher.", "At a charge of +1, it has 1 O at 1.04 Å. At a charge of −1, it has 2 B at 1.34 to 1.37 Å.", "With the Fermi level at the valence-band top, the formation energy is 3.41 eV at a charge of 0. By these runs that charge is never stable.", "H₂ is taken as no richer than at 1000 K and 1 bar, and all else is at 0 K. Steam and hydrogen's other gaseous compounds are counted only as solids at 0 K, so in a crystal that hydrogen reduces easily the true formation energy is higher. With the Fermi level less than 1.36 eV above the valence-band top, or less than 0.90 eV below the conduction-band bottom, its energy is below zero, so it would form until it had pushed the Fermi level back.", "The remaining notes are on the crystal's structure and ground state.", "Learned potentials relaxed some other structures of this formula and put them higher, and DFT didn't calculate them, so one may still be lower."]}, "run_times": {"this_property": ["Our DFT code, r²SCAN single point (22 atoms, 50 k-points): 4 s on 4 vCPUs (AMD EPYC 9R45).", "Our DFT code, HSE06 single point with band energies (22 atoms, 3×3×3 k-mesh, bands at 1 k-point): 49 s on 16 vCPUs (AMD EPYC).", "Our DFT code, r²SCAN single point with band energies (22 atoms, 108 k-points, bands at 4 k-points): 10 s on 4 vCPUs (AMD EPYC).", "Our DFT code, r²SCAN DFPT Γ-point phonons, permittivity and Born charges with their ground state (22 atoms, 50 k-points, further k-points of its own for the field's response): 35 s on 16 vCPUs (AMD EPYC).", "pydefect, finite-size charge corrections, 10 runs: 2 to 3 s each on 4 vCPUs, summing to 24 s.", "Its runs, timed or not, include those on the perfect crystal, and any on an element, but not those behind its hull of competing phases."]}}